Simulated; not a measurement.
{"material": "amorphous Si₀.₈Nd₀.₂O₁.₉ on GaN", "family": "amorphous insulators on GaN and silicon carbide", "design": {"channel": "GaN", "host": "Si", "guest": "Nd", "share": 0.2, "nitrogen": 0}, "what": "one periodic stack of amorphous Si₀.₈Nd₀.₂O₁.₉ and GaN(0001), with two interfaces", "formula": "Ga120Nd8H18N120O85Si32", "method": "Quenched from the melt with the learned potential PET-MAD, and partly relaxed in r²SCAN (our DFT code) with the channel's inner planes held. The barriers use this stack's line-up, HSE06 edges for the channel, and dielectric-dependent PBE0 edges for the vibrating glass. The channel is two mirrored halves, whose backs are capped with hydrogen and face each other across a gap.", "check_against_measurements": {"summary": "Barriers for holes were compared with 18 photoemission values from three groups, mostly of simple oxides on GaN. A change of insulator within one group's values was 0.63 eV off, against 1.03 eV for predicting no change, but among the metal oxides alone it was hardly better than predicting no change. Barriers for electrons failed the same check (1.6 eV off, no better than no change), and oxynitrides, the interface's own dipole and the other properties are unchecked.", "properties": {"barrier for holes": {"bar": "missed, with an error in a change of 0.63 eV, where 0.5 was allowed and predicting no change gives 1.03", "least_change_taken_as_resolved": "0.65 eV"}}, "failed": {"barrier for electrons": "an error in a change of 1.63 eV, against a bar of 0.50 and 1.60 for predicting no change"}}, "known_limit": "Against 12 measured cases on GaN and SiC, ten of this method's conduction edges were within about 0.8 eV, as often high as low. MgO's was about 3 eV too low, and that of an oxide of Al and Ti 1.5 eV too high. So a change in the barrier for electrons between insulators was no better than predicting none. Where our DFT code holds a lanthanide's 4f shell in the core, it uses pslibrary's PAW files with an added f projector. That projector was set by agreement with VASP, so a repeat in VASP isn't wholly independent.", "caveats": ["The learned potential treated Nd as La. DFT has Nd with its 4f shell in the core, so the edges leave out any 4f levels.", "By our own rule, a cell is partly crystallised if its cations' strongest Bragg peak is over half a perfect crystal's. Glassy ones have 0.15 to 0.4 of it, and some lie between.", "The hybrid's gaps of these glasses can miss those of real films by about 2 eV either way. Silica's is 9.9 eV against a measured 8.9 (Afanas'ev and Stesmans, 2000), and MgO's barriers on GaN are 2.3 eV for holes and 0.1 for electrons, against a measured 1.2 and 2.8 (Supardan and colleagues, 2019)."], "against_photoemission": "This very pair wasn't compared. In the check's SiO₂ on GaN, the barrier for holes is within 0.1 eV of the median of 2 series of measurements (whose values span 1.2 eV). This design may miss by another amount.", "quench_ps": 13.8, "partly_crystallised": false, "strongest_bragg_peak_of_the_cations": 0.226, "barriers_ev": {"electrons": 3.631, "holes": 1.16}, "r2scan_gap_at_one_k_point_ev": 1.34, "largest_force_left_ev_angstrom": 0.053, "structure_from_learned_potential": {"lattice_angstrom": [[9.567, 5.524, 0.0], [-9.567, 5.524, 0.0], [0.0, 0.0, 47.346]], "sites_fractional": [["Ga", 0.0125, 0.5055, 0.5935], ["Ga", 0.1715, 0.8308, 0.5947], ["Ga", 0.0085, 0.0018, 0.593], ["Ga", 0.1706, 0.3287, 0.5948], ["Ga", 0.339, 0.6677, 0.5919], ["Ga", 0.3397, 0.1682, 0.5914], ["Ga", 0.5038, 0.5012, 0.5926], ["Ga", 0.6717, 0.8343, 0.5928], ["Ga", 0.506, 0.0, 0.5942], ["Ga", 0.6722, 0.3368, 0.5907], ["Ga", 0.8388, 0.6685, 0.5917], ["Ga", 0.8388, 0.1676, 0.5909], ["N", 0.1722, 0.6686, 0.5784], ["N", 0.3382, 0.9976, 0.5806], ["N", 0.1711, 0.1663, 0.578], ["N", 0.3354, 0.4971, 0.5801], ["N", 0.5056, 0.8346, 0.5789], ["N", 0.5056, 0.3359, 0.5784], ["N", 0.6713, 0.669, 0.5789], ["N", 0.8409, 0.0008, 0.5792], ["N", 0.6705, 0.1687, 0.5789], ["N", 0.8434, 0.5027, 0.5791], ["N", 0.0064, 0.8339, 0.58], ["N", 0.0067, 0.3356, 0.5803], ["Ga", 0.1671, 0.6671, 0.5377], ["Ga", 0.3338, 0.9989, 0.5385], ["Ga", 0.1668, 0.1668, 0.5376], ["Ga", 0.3331, 0.499, 0.5383], ["Ga", 0.5007, 0.8337, 0.538], ["Ga", 0.5003, 0.3338, 0.5374], ["Ga", 0.667, 0.6672, 0.5378], ["Ga", 0.8345, 0.9996, 0.5378], ["Ga", 0.6664, 0.1664, 0.5377], ["Ga", 0.8354, 0.5006, 0.5378], ["Ga", 0.0015, 0.8338, 0.5382], ["Ga", 0.0017, 0.3343, 0.5383], ["N", 0.0, 0.5, 0.5242], ["N", 0.1667, 0.8333, 0.5242], ["N", 0.0, 0.0, 0.5242], ["N", 0.1667, 0.3333, 0.5242], ["N", 0.3333, 0.6667, 0.5242], ["N", 0.3333, 0.1667, 0.5242], ["N", 0.5, 0.5, 0.5242], ["N", 0.6667, 0.8333, 0.5242], ["N", 0.5, 0.0, 0.5242], ["N", 0.6667, 0.3333, 0.5242], ["N", 0.8333, 0.6667, 0.5242], ["N", 0.8333, 0.1667, 0.5242], ["Ga", 0.0, 0.5, 0.4829], ["Ga", 0.1667, 0.8333, 0.4829], ["Ga", 0.0, 0.0, 0.4829], ["Ga", 0.1667, 0.3333, 0.4829], ["Ga", 0.3333, 0.6667, 0.4829], ["Ga", 0.3333, 0.1667, 0.4829], ["Ga", 0.5, 0.5, 0.4829], ["Ga", 0.6667, 0.8333, 0.4829], ["Ga", 0.5, 0.0, 0.4829], ["Ga", 0.6667, 0.3333, 0.4829], ["Ga", 0.8333, 0.6667, 0.4829], ["Ga", 0.8333, 0.1667, 0.4829], ["N", 0.1667, 0.6667, 0.4694], ["N", 0.3333, 1.0, 0.4694], ["N", 0.1667, 0.1667, 0.4694], ["N", 0.3333, 0.5, 0.4694], ["N", 0.5, 0.8333, 0.4694], ["N", 0.5, 0.3333, 0.4694], ["N", 0.6667, 0.6667, 0.4694], ["N", 0.8333, 1.0, 0.4694], ["N", 0.6667, 0.1667, 0.4694], ["N", 0.8333, 0.5, 0.4694], ["N", 0.0, 0.8333, 0.4694], ["N", 1.0, 0.3333, 0.4694], ["Ga", 0.1667, 0.6667, 0.428], ["Ga", 0.3333, 1.0, 0.428], ["Ga", 0.1667, 0.1667, 0.428], ["Ga", 0.3333, 0.5, 0.428], ["Ga", 0.5, 0.8333, 0.428], ["Ga", 0.5, 0.3333, 0.428], ["Ga", 0.6667, 0.6667, 0.428], ["Ga", 0.8333, 1.0, 0.428], ["Ga", 0.6667, 0.1667, 0.428], ["Ga", 0.8333, 0.5, 0.428], ["Ga", 0.0, 0.8333, 0.428], ["Ga", 1.0, 0.3333, 0.428], ["N", 0.0, 0.5, 0.4145], ["N", 0.1667, 0.8333, 0.4145], ["N", 0.0, 0.0, 0.4145], ["N", 0.1667, 0.3333, 0.4145], ["N", 0.3333, 0.6667, 0.4145], ["N", 0.3333, 0.1667, 0.4145], ["N", 0.5, 0.5, 0.4145], ["N", 0.6667, 0.8333, 0.4145], ["N", 0.5, 0.0, 0.4145], ["N", 0.6667, 0.3333, 0.4145], ["N", 0.8333, 0.6667, 0.4145], ["N", 0.8333, 0.1667, 0.4145], ["Ga", 0.0, 0.5, 0.3732], ["Ga", 0.1667, 0.8333, 0.3732], ["Ga", 0.0, 0.0, 0.3732], ["Ga", 0.1667, 0.3333, 0.3732], ["Ga", 0.3333, 0.6667, 0.3732], ["Ga", 0.3333, 0.1667, 0.3732], ["Ga", 0.5, 0.5, 0.3732], ["Ga", 0.6667, 0.8333, 0.3732], ["Ga", 0.5, 0.0, 0.3732], ["Ga", 0.6667, 0.3333, 0.3732], ["Ga", 0.8333, 0.6667, 0.3732], ["Ga", 0.8333, 0.1667, 0.3732], ["N", 0.1667, 0.6667, 0.3597], ["N", 0.3333, 1.0, 0.3597], ["N", 0.1667, 0.1667, 0.3597], ["N", 0.3333, 0.5, 0.3597], ["N", 0.5, 0.8333, 0.3597], ["N", 0.5, 0.3333, 0.3597], ["N", 0.6667, 0.6667, 0.3597], ["N", 0.8333, 1.0, 0.3597], ["N", 0.6667, 0.1667, 0.3597], ["N", 0.8333, 0.5, 0.3597], ["N", 0.0, 0.8333, 0.3597], ["N", 1.0, 0.3333, 0.3597], ["H", 0.3333, 1.0, 0.3381], ["H", 0.1667, 0.1667, 0.3381], ["H", 0.3333, 0.5, 0.3381], ["H", 0.5, 0.8333, 0.3381], ["H", 0.6667, 0.6667, 0.3381], ["H", 0.6667, 0.1667, 0.3381], ["H", 0.8333, 0.5, 0.3381], ["H", 0.0, 0.8333, 0.3381], ["H", 1.0, 0.3333, 0.3381], ["Ga", 0.9883, 0.4919, 0.9982], ["Ga", 0.1538, 0.8259, 0.9989], ["Ga", 0.9945, 0.0017, 0.0004], ["Ga", 0.1645, 0.334, 0.0019], ["Ga", 0.3248, 0.6642, 0.0022], ["Ga", 0.3268, 0.1667, 0.9998], ["Ga", 0.4939, 0.5029, 0.0032], ["Ga", 0.664, 0.8341, 0.9999], ["Ga", 0.497, 0.0017, 0.0073], ["Ga", 0.6615, 0.3334, 0.9995], ["Ga", 0.8198, 0.6623, 0.9987], ["Ga", 0.83, 0.1665, 0.0017], ["N", 0.1546, 0.6633, 0.0126], ["N", 0.3244, 0.9944, 0.0126], ["N", 0.1623, 0.1652, 0.0144], ["N", 0.3289, 0.5014, 0.0164], ["N", 0.4959, 0.8332, 0.0134], ["N", 0.4936, 0.3323, 0.0126], ["N", 0.661, 0.6687, 0.0151], ["N", 0.8287, 0.9989, 0.0137], ["N", 0.6621, 0.1671, 0.0154], ["N", 0.8265, 0.5006, 0.0133], ["N", 0.9913, 0.8303, 0.0123], ["N", 0.9971, 0.3327, 0.0142], ["Ga", 0.1638, 0.6657, 0.0545], ["Ga", 0.3303, 0.9991, 0.0553], ["Ga", 0.166, 0.1667, 0.0552], ["Ga", 0.3328, 0.4997, 0.0563], ["Ga", 0.5002, 0.8318, 0.0556], ["Ga", 0.4997, 0.3331, 0.0546], ["Ga", 0.667, 0.6672, 0.0555], ["Ga", 0.8331, 0.9999, 0.055], ["Ga", 0.6679, 0.1685, 0.0562], ["Ga", 0.833, 0.5007, 0.0543], ["Ga", 0.9981, 0.8323, 0.0542], ["Ga", 0.0003, 0.3342, 0.055], ["N", 0.0, 0.5, 0.0684], ["N", 0.1667, 0.8333, 0.0684], ["N", 0.0, 0.0, 0.0684], ["N", 0.1667, 0.3333, 0.0684], ["N", 0.3333, 0.6667, 0.0684], ["N", 0.3333, 0.1667, 0.0684], ["N", 0.5, 0.5, 0.0684], ["N", 0.6667, 0.8333, 0.0684], ["N", 0.5, 0.0, 0.0684], ["N", 0.6667, 0.3333, 0.0684], ["N", 0.8333, 0.6667, 0.0684], ["N", 0.8333, 0.1667, 0.0684], ["Ga", 0.0, 0.5, 0.1097], ["Ga", 0.1667, 0.8333, 0.1097], ["Ga", 0.0, 0.0, 0.1097], ["Ga", 0.1667, 0.3333, 0.1097], ["Ga", 0.3333, 0.6667, 0.1097], ["Ga", 0.3333, 0.1667, 0.1097], ["Ga", 0.5, 0.5, 0.1097], ["Ga", 0.6667, 0.8333, 0.1097], ["Ga", 0.5, 0.0, 0.1097], ["Ga", 0.6667, 0.3333, 0.1097], ["Ga", 0.8333, 0.6667, 0.1097], ["Ga", 0.8333, 0.1667, 0.1097], ["N", 0.1667, 0.6667, 0.1232], ["N", 0.3333, 1.0, 0.1232], ["N", 0.1667, 0.1667, 0.1232], ["N", 0.3333, 0.5, 0.1232], ["N", 0.5, 0.8333, 0.1232], ["N", 0.5, 0.3333, 0.1232], ["N", 0.6667, 0.6667, 0.1232], ["N", 0.8333, 1.0, 0.1232], ["N", 0.6667, 0.1667, 0.1232], ["N", 0.8333, 0.5, 0.1232], ["N", 0.0, 0.8333, 0.1232], ["N", 1.0, 0.3333, 0.1232], ["Ga", 0.1667, 0.6667, 0.1646], ["Ga", 0.3333, 1.0, 0.1646], ["Ga", 0.1667, 0.1667, 0.1646], ["Ga", 0.3333, 0.5, 0.1646], ["Ga", 0.5, 0.8333, 0.1646], ["Ga", 0.5, 0.3333, 0.1646], ["Ga", 0.6667, 0.6667, 0.1646], ["Ga", 0.8333, 1.0, 0.1646], ["Ga", 0.6667, 0.1667, 0.1646], ["Ga", 0.8333, 0.5, 0.1646], ["Ga", 0.0, 0.8333, 0.1646], ["Ga", 1.0, 0.3333, 0.1646], ["N", 0.0, 0.5, 0.1781], ["N", 0.1667, 0.8333, 0.1781], ["N", 0.0, 0.0, 0.1781], ["N", 0.1667, 0.3333, 0.1781], ["N", 0.3333, 0.6667, 0.1781], ["N", 0.3333, 0.1667, 0.1781], ["N", 0.5, 0.5, 0.1781], ["N", 0.6667, 0.8333, 0.1781], ["N", 0.5, 0.0, 0.1781], ["N", 0.6667, 0.3333, 0.1781], ["N", 0.8333, 0.6667, 0.1781], ["N", 0.8333, 0.1667, 0.1781], ["Ga", 0.0, 0.5, 0.2194], ["Ga", 0.1667, 0.8333, 0.2194], ["Ga", 0.0, 0.0, 0.2194], ["Ga", 0.1667, 0.3333, 0.2194], ["Ga", 0.3333, 0.6667, 0.2194], ["Ga", 0.3333, 0.1667, 0.2194], ["Ga", 0.5, 0.5, 0.2194], ["Ga", 0.6667, 0.8333, 0.2194], ["Ga", 0.5, 0.0, 0.2194], ["Ga", 0.6667, 0.3333, 0.2194], ["Ga", 0.8333, 0.6667, 0.2194], ["Ga", 0.8333, 0.1667, 0.2194], ["N", 0.1667, 0.6667, 0.2329], ["N", 0.3333, 1.0, 0.2329], ["N", 0.1667, 0.1667, 0.2329], ["N", 0.3333, 0.5, 0.2329], ["N", 0.5, 0.8333, 0.2329], ["N", 0.5, 0.3333, 0.2329], ["N", 0.6667, 0.6667, 0.2329], ["N", 0.8333, 1.0, 0.2329], ["N", 0.6667, 0.1667, 0.2329], ["N", 0.8333, 0.5, 0.2329], ["N", 0.0, 0.8333, 0.2329], ["N", 1.0, 0.3333, 0.2329], ["H", 0.3333, 1.0, 0.2545], ["H", 0.1667, 0.1667, 0.2545], ["H", 0.3333, 0.5, 0.2545], ["H", 0.5, 0.8333, 0.2545], ["H", 0.6667, 0.6667, 0.2545], ["H", 0.6667, 0.1667, 0.2545], ["H", 0.8333, 0.5, 0.2545], ["H", 0.0, 0.8333, 0.2545], ["H", 1.0, 0.3333, 0.2545], ["Si", 0.1946, 0.6672, 0.6457], ["O", 0.7738, 0.5407, 0.8724], ["Si", 0.6419, 0.6737, 0.949], ["O", 0.7286, 0.4152, 0.8238], ["Si", 0.974, 0.5183, 0.7077], ["O", 0.0863, 0.4395, 0.7717], ["O", 0.2202, 0.9249, 0.6948], ["Nd", 0.5199, 0.5901, 0.6866], ["O", 0.0181, 0.0166, 0.9615], ["O", 0.2891, 0.3547, 0.826], ["O", 0.4694, 0.1744, 0.6952], ["O", 0.4777, 0.0625, 0.7611], ["Si", 0.3734, 0.8534, 0.8923], ["Si", 0.7478, 0.3948, 0.8576], ["Si", 0.1747, 0.3997, 0.7065], ["Si", 0.2618, 0.3504, 0.86], ["Si", 0.3827, 0.936, 0.8339], ["O", 0.0137, 0.7075, 0.8469], ["Si", 0.4004, 0.495, 0.81], ["O", 0.1056, 0.5515, 0.8277], ["O", 0.7947, 0.3007, 0.7696], ["O", 0.2341, 0.7787, 0.9121], ["O", 0.8305, 0.0232, 0.8769], ["O", 0.1567, 0.2808, 0.6327], ["O", 0.4909, 0.3951, 0.9156], ["O", 0.8185, 0.3824, 0.7105], ["O", 0.5594, 0.82, 0.7101], ["O", 0.2434, 0.8218, 0.8187], ["O", 0.8752, 0.8197, 0.865], ["O", 0.0811, 0.2486, 0.7226], ["O", 0.6672, 0.8248, 0.9607], ["O", 0.612, 0.2643, 0.8696], ["Si", 0.3016, 0.0946, 0.6961], ["O", 0.2606, 0.0848, 0.783], ["Si", 0.7914, 0.8988, 0.855], ["O", 0.689, 0.7566, 0.7672], ["O", 0.5048, 0.8927, 0.832], ["O", 0.334, 0.517, 0.9194], ["Si", 0.6831, 0.0046, 0.642], ["O", 0.6052, 0.6626, 0.9156], ["Nd", 0.9876, 0.8188, 0.6688], ["O", 0.0462, 0.5163, 0.6339], ["O", 0.5029, 0.9628, 0.9106], ["Si", 0.7176, 0.6417, 0.7528], ["O", 0.7247, 0.5285, 0.7748], ["O", 0.1523, 0.8684, 0.7513], ["O", 0.6612, 0.2988, 0.9623], ["O", 0.1984, 0.1293, 0.6762], ["O", 0.3044, 0.64, 0.9645], ["O", 0.9271, 0.1616, 0.7704], ["Si", 0.4815, 0.7483, 0.8486], ["Si", 0.1159, 0.8136, 0.9202], ["O", 0.6891, 0.3762, 0.63], ["Si", 0.0183, 0.7133, 0.7566], ["O", 0.9749, 0.7203, 0.9035], ["O", 0.2386, 0.6893, 0.6787], ["O", 0.8922, 0.3895, 0.8612], ["Nd", 0.8432, 0.3428, 0.6596], ["Si", 0.32, 0.5125, 0.9526], ["O", 0.4866, 0.5509, 0.9646], ["O", 0.8848, 0.7159, 0.7435], ["O", 0.7864, 0.8305, 0.6885], ["O", 0.8145, 0.0234, 0.7264], ["Si", 0.6771, 0.5113, 0.642], ["Nd", 0.738, 0.0375, 0.9167], ["O", 0.279, 0.133, 0.7292], ["O", 0.3312, 0.1759, 0.6295], ["O", 0.6842, 0.8668, 0.6314], ["Si", 0.0903, 0.685, 0.82], ["O", 0.8213, 0.6531, 0.6312], ["Si", 0.1791, 0.0282, 0.7533], ["O", 0.8105, 0.169, 0.9639], ["Si", 0.804, 0.3073, 0.9497], ["Nd", 0.3349, 0.8127, 0.7191], ["O", 0.1206, 0.8406, 0.9569], ["Si", 0.0161, 0.3956, 0.8419], ["Si", 0.9684, 0.1183, 0.7405], ["O", 0.3254, 0.6686, 0.63], ["O", 0.4419, 0.0832, 0.8185], ["Si", 0.9335, 0.3097, 0.7812], ["O", 0.3004, 0.1242, 0.9619], ["O", 0.0496, 0.007, 0.632], ["O", 0.5464, 0.0111, 0.6324], ["O", 0.1633, 0.9818, 0.9165], ["O", 0.5397, 0.5159, 0.6311], ["O", 0.0291, 0.019, 0.7509], ["O", 0.3807, 0.731, 0.8751], ["Si", 0.2498, 0.5468, 0.7632], ["O", 0.519, 0.291, 0.785], ["O", 0.607, 0.5413, 0.7295], ["Si", 0.1887, 0.1589, 0.6424], ["O", 0.0513, 0.4316, 0.6956], ["O", 0.1211, 0.367, 0.8614], ["O", 0.7153, 0.0309, 0.6762], ["O", 0.8191, 0.154, 0.6304], ["O", 0.2918, 0.4131, 0.6857], ["O", 0.7983, 0.9372, 0.8219], ["Si", 0.9062, 0.6962, 0.8713], ["Si", 0.4654, 0.5144, 0.9036], ["O", 0.3505, 0.9474, 0.8674], ["O", 0.9407, 0.449, 0.9613], ["O", 0.1581, 0.7884, 0.6337], ["O", 0.2585, 0.2235, 0.8761], ["O", 0.9424, 0.291, 0.8154], ["O", 0.3459, 0.4911, 0.7784], ["O", 0.7611, 0.6455, 0.9615], ["O", 0.4145, 0.6353, 0.824], ["O", 0.2636, 0.525, 0.7293], ["O", 0.0497, 0.6139, 0.7354], ["Nd", 0.613, 0.3011, 0.7339], ["O", 0.7855, 0.2627, 0.9175], ["Si", 0.4227, 0.1201, 0.7862], ["Si", 0.1506, 0.0115, 0.9499], ["Si", 0.7199, 0.9214, 0.6998], ["O", 0.552, 0.5083, 0.8135], ["O", 0.9607, 0.6044, 0.682], ["O", 0.6271, 0.7777, 0.861], ["Si", 0.6339, 0.4343, 0.8008], ["Nd", 0.4276, 0.1885, 0.8974], ["O", 0.2125, 0.3612, 0.9649], ["Nd", 0.6869, 0.9399, 0.7843], ["O", 0.4098, 0.4943, 0.8713], ["O", 0.0141, 0.6738, 0.7898], ["O", 0.3126, 0.7118, 0.7654], ["O", 0.6701, 0.5065, 0.6754]]}, "structure_after_r2scan": {"lattice_angstrom": [[9.567, 5.524, 0.0], [-9.567, 5.524, 0.0], [0.0, 0.0, 47.346]], "sites_fractional": [["Ga", 0.0129, 0.5062, 0.5929], ["Ga", 0.1708, 0.8308, 0.5944], ["Ga", 0.0077, 0.0013, 0.5925], ["Ga", 0.1699, 0.3282, 0.5944], ["Ga", 0.3391, 0.6684, 0.5913], ["Ga", 0.3393, 0.1685, 0.5914], ["Ga", 0.5045, 0.5017, 0.5929], ["Ga", 0.6717, 0.8352, 0.5924], ["Ga", 0.5055, 0.9997, 0.594], ["Ga", 0.6725, 0.3374, 0.5915], ["Ga", 0.8382, 0.6688, 0.5922], ["Ga", 0.8383, 0.1678, 0.5907], ["N", 0.1721, 0.6693, 0.5779], ["N", 0.3378, 0.9979, 0.5805], ["N", 0.1709, 0.1662, 0.5777], ["N", 0.3357, 0.497, 0.5801], ["N", 0.5058, 0.8352, 0.5785], ["N", 0.5063, 0.3361, 0.5786], ["N", 0.6715, 0.6695, 0.5788], ["N", 0.8414, 0.0021, 0.5788], ["N", 0.6702, 0.1696, 0.5789], ["N", 0.843, 0.5033, 0.5792], ["N", 0.0056, 0.8333, 0.5797], ["N", 0.0065, 0.3358, 0.58], ["Ga", 0.167, 0.6673, 0.5376], ["Ga", 0.3338, 0.999, 0.5387], ["Ga", 0.1668, 0.1668, 0.5375], ["Ga", 0.3333, 0.4989, 0.5385], ["Ga", 0.5008, 0.8339, 0.5379], ["Ga", 0.5007, 0.3339, 0.5377], ["Ga", 0.6672, 0.6673, 0.5379], ["Ga", 0.8346, 0.9999, 0.5378], ["Ga", 0.6663, 0.1668, 0.5379], ["Ga", 0.8352, 0.5007, 0.538], ["Ga", 0.0011, 0.8335, 0.5383], ["Ga", 0.0016, 0.3342, 0.5383], ["N", 0.0, 0.5, 0.5242], ["N", 0.1667, 0.8333, 0.5242], ["N", 0.0, 0.0, 0.5242], ["N", 0.1667, 0.3333, 0.5242], ["N", 0.3333, 0.6667, 0.5242], ["N", 0.3333, 0.1667, 0.5242], ["N", 0.5, 0.5, 0.5242], ["N", 0.6667, 0.8333, 0.5242], ["N", 0.5, 0.0, 0.5242], ["N", 0.6667, 0.3333, 0.5242], ["N", 0.8333, 0.6667, 0.5242], ["N", 0.8333, 0.1667, 0.5242], ["Ga", 0.0, 0.5, 0.4829], ["Ga", 0.1667, 0.8333, 0.4829], ["Ga", 0.0, 0.0, 0.4829], ["Ga", 0.1667, 0.3333, 0.4829], ["Ga", 0.3333, 0.6667, 0.4829], ["Ga", 0.3333, 0.1667, 0.4829], ["Ga", 0.5, 0.5, 0.4829], ["Ga", 0.6667, 0.8333, 0.4829], ["Ga", 0.5, 0.0, 0.4829], ["Ga", 0.6667, 0.3333, 0.4829], ["Ga", 0.8333, 0.6667, 0.4829], ["Ga", 0.8333, 0.1667, 0.4829], ["N", 0.1667, 0.6667, 0.4694], ["N", 0.3333, 1.0, 0.4694], ["N", 0.1667, 0.1667, 0.4694], ["N", 0.3333, 0.5, 0.4694], ["N", 0.5, 0.8333, 0.4694], ["N", 0.5, 0.3333, 0.4694], ["N", 0.6667, 0.6667, 0.4694], ["N", 0.8333, 1.0, 0.4694], ["N", 0.6667, 0.1667, 0.4694], ["N", 0.8333, 0.5, 0.4694], ["N", 0.0, 0.8333, 0.4694], ["N", 1.0, 0.3333, 0.4694], ["Ga", 0.1667, 0.6667, 0.428], ["Ga", 0.3333, 1.0, 0.428], ["Ga", 0.1667, 0.1667, 0.428], ["Ga", 0.3333, 0.5, 0.428], ["Ga", 0.5, 0.8333, 0.428], ["Ga", 0.5, 0.3333, 0.428], ["Ga", 0.6667, 0.6667, 0.428], ["Ga", 0.8333, 1.0, 0.428], ["Ga", 0.6667, 0.1667, 0.428], ["Ga", 0.8333, 0.5, 0.428], ["Ga", 0.0, 0.8333, 0.428], ["Ga", 1.0, 0.3333, 0.428], ["N", 0.0, 0.5, 0.4145], ["N", 0.1667, 0.8333, 0.4145], ["N", 0.0, 0.0, 0.4145], ["N", 0.1667, 0.3333, 0.4145], ["N", 0.3333, 0.6667, 0.4145], ["N", 0.3333, 0.1667, 0.4145], ["N", 0.5, 0.5, 0.4145], ["N", 0.6667, 0.8333, 0.4145], ["N", 0.5, 0.0, 0.4145], ["N", 0.6667, 0.3333, 0.4145], ["N", 0.8333, 0.6667, 0.4145], ["N", 0.8333, 0.1667, 0.4145], ["Ga", 0.0, 0.5, 0.3732], ["Ga", 0.1667, 0.8333, 0.3732], ["Ga", 0.0, 0.0, 0.3732], ["Ga", 0.1667, 0.3333, 0.3732], ["Ga", 0.3333, 0.6667, 0.3732], ["Ga", 0.3333, 0.1667, 0.3732], ["Ga", 0.5, 0.5, 0.3732], ["Ga", 0.6667, 0.8333, 0.3732], ["Ga", 0.5, 0.0, 0.3732], ["Ga", 0.6667, 0.3333, 0.3732], ["Ga", 0.8333, 0.6667, 0.3732], ["Ga", 0.8333, 0.1667, 0.3732], ["N", 0.1667, 0.6667, 0.3597], ["N", 0.3333, 1.0, 0.3597], ["N", 0.1667, 0.1667, 0.3597], ["N", 0.3333, 0.5, 0.3597], ["N", 0.5, 0.8333, 0.3597], ["N", 0.5, 0.3333, 0.3597], ["N", 0.6667, 0.6667, 0.3597], ["N", 0.8333, 1.0, 0.3597], ["N", 0.6667, 0.1667, 0.3597], ["N", 0.8333, 0.5, 0.3597], ["N", 0.0, 0.8333, 0.3597], ["N", 1.0, 0.3333, 0.3597], ["H", 0.3333, 1.0, 0.3381], ["H", 0.1667, 0.1667, 0.3381], ["H", 0.3333, 0.5, 0.3381], ["H", 0.5, 0.8333, 0.3381], ["H", 0.6667, 0.6667, 0.3381], ["H", 0.6667, 0.1667, 0.3381], ["H", 0.8333, 0.5, 0.3381], ["H", 0.0, 0.8333, 0.3381], ["H", 1.0, 0.3333, 0.3381], ["Ga", 0.9911, 0.4943, 0.9984], ["Ga", 0.1553, 0.8254, 0.9988], ["Ga", 0.9963, 0.0012, 0.9995], ["Ga", 0.1645, 0.3342, 0.0014], ["Ga", 0.3257, 0.6646, 0.0017], ["Ga", 0.3275, 0.1666, 0.9992], ["Ga", 0.494, 0.5031, 0.0024], ["Ga", 0.6644, 0.8337, 0.9984], ["Ga", 0.4971, 0.0015, 0.0067], ["Ga", 0.6639, 0.3345, 0.9988], ["Ga", 0.8196, 0.6619, 0.9976], ["Ga", 0.8311, 0.1672, 0.0008], ["N", 0.157, 0.6642, 0.0129], ["N", 0.3249, 0.9946, 0.0127], ["N", 0.1631, 0.1655, 0.014], ["N", 0.3296, 0.5014, 0.0161], ["N", 0.4974, 0.8335, 0.013], ["N", 0.495, 0.3328, 0.012], ["N", 0.6614, 0.669, 0.0144], ["N", 0.8295, 0.9987, 0.0128], ["N", 0.6628, 0.1673, 0.0148], ["N", 0.828, 0.5021, 0.0131], ["N", 0.992, 0.8294, 0.0118], ["N", 0.9975, 0.3331, 0.0142], ["Ga", 0.1642, 0.6658, 0.0545], ["Ga", 0.3303, 0.9991, 0.0552], ["Ga", 0.1659, 0.1668, 0.0548], ["Ga", 0.3328, 0.4996, 0.056], ["Ga", 0.5005, 0.8318, 0.0552], ["Ga", 0.4998, 0.3333, 0.0543], ["Ga", 0.667, 0.6673, 0.055], ["Ga", 0.833, 0.9997, 0.0544], ["Ga", 0.668, 0.1686, 0.0558], ["Ga", 0.8331, 0.5011, 0.0541], ["Ga", 0.9979, 0.832, 0.0539], ["Ga", 0.0004, 0.3341, 0.0549], ["N", 0.0, 0.5, 0.0684], ["N", 0.1667, 0.8333, 0.0684], ["N", 0.0, 0.0, 0.0684], ["N", 0.1667, 0.3333, 0.0684], ["N", 0.3333, 0.6667, 0.0684], ["N", 0.3333, 0.1667, 0.0684], ["N", 0.5, 0.5, 0.0684], ["N", 0.6667, 0.8333, 0.0684], ["N", 0.5, 0.0, 0.0684], ["N", 0.6667, 0.3333, 0.0684], ["N", 0.8333, 0.6667, 0.0684], ["N", 0.8333, 0.1667, 0.0684], ["Ga", 0.0, 0.5, 0.1097], ["Ga", 0.1667, 0.8333, 0.1097], ["Ga", 0.0, 0.0, 0.1097], ["Ga", 0.1667, 0.3333, 0.1097], ["Ga", 0.3333, 0.6667, 0.1097], ["Ga", 0.3333, 0.1667, 0.1097], ["Ga", 0.5, 0.5, 0.1097], ["Ga", 0.6667, 0.8333, 0.1097], ["Ga", 0.5, 0.0, 0.1097], ["Ga", 0.6667, 0.3333, 0.1097], ["Ga", 0.8333, 0.6667, 0.1097], ["Ga", 0.8333, 0.1667, 0.1097], ["N", 0.1667, 0.6667, 0.1232], ["N", 0.3333, 1.0, 0.1232], ["N", 0.1667, 0.1667, 0.1232], ["N", 0.3333, 0.5, 0.1232], ["N", 0.5, 0.8333, 0.1232], ["N", 0.5, 0.3333, 0.1232], ["N", 0.6667, 0.6667, 0.1232], ["N", 0.8333, 1.0, 0.1232], ["N", 0.6667, 0.1667, 0.1232], ["N", 0.8333, 0.5, 0.1232], ["N", 0.0, 0.8333, 0.1232], ["N", 1.0, 0.3333, 0.1232], ["Ga", 0.1667, 0.6667, 0.1646], ["Ga", 0.3333, 1.0, 0.1646], ["Ga", 0.1667, 0.1667, 0.1646], ["Ga", 0.3333, 0.5, 0.1646], ["Ga", 0.5, 0.8333, 0.1646], ["Ga", 0.5, 0.3333, 0.1646], ["Ga", 0.6667, 0.6667, 0.1646], ["Ga", 0.8333, 1.0, 0.1646], ["Ga", 0.6667, 0.1667, 0.1646], ["Ga", 0.8333, 0.5, 0.1646], ["Ga", 0.0, 0.8333, 0.1646], ["Ga", 1.0, 0.3333, 0.1646], ["N", 0.0, 0.5, 0.1781], ["N", 0.1667, 0.8333, 0.1781], ["N", 0.0, 0.0, 0.1781], ["N", 0.1667, 0.3333, 0.1781], ["N", 0.3333, 0.6667, 0.1781], ["N", 0.3333, 0.1667, 0.1781], ["N", 0.5, 0.5, 0.1781], ["N", 0.6667, 0.8333, 0.1781], ["N", 0.5, 0.0, 0.1781], ["N", 0.6667, 0.3333, 0.1781], ["N", 0.8333, 0.6667, 0.1781], ["N", 0.8333, 0.1667, 0.1781], ["Ga", 0.0, 0.5, 0.2194], ["Ga", 0.1667, 0.8333, 0.2194], ["Ga", 0.0, 0.0, 0.2194], ["Ga", 0.1667, 0.3333, 0.2194], ["Ga", 0.3333, 0.6667, 0.2194], ["Ga", 0.3333, 0.1667, 0.2194], ["Ga", 0.5, 0.5, 0.2194], ["Ga", 0.6667, 0.8333, 0.2194], ["Ga", 0.5, 0.0, 0.2194], ["Ga", 0.6667, 0.3333, 0.2194], ["Ga", 0.8333, 0.6667, 0.2194], ["Ga", 0.8333, 0.1667, 0.2194], ["N", 0.1667, 0.6667, 0.2329], ["N", 0.3333, 1.0, 0.2329], ["N", 0.1667, 0.1667, 0.2329], ["N", 0.3333, 0.5, 0.2329], ["N", 0.5, 0.8333, 0.2329], ["N", 0.5, 0.3333, 0.2329], ["N", 0.6667, 0.6667, 0.2329], ["N", 0.8333, 1.0, 0.2329], ["N", 0.6667, 0.1667, 0.2329], ["N", 0.8333, 0.5, 0.2329], ["N", 0.0, 0.8333, 0.2329], ["N", 1.0, 0.3333, 0.2329], ["H", 0.3333, 1.0, 0.2545], ["H", 0.1667, 0.1667, 0.2545], ["H", 0.3333, 0.5, 0.2545], ["H", 0.5, 0.8333, 0.2545], ["H", 0.6667, 0.6667, 0.2545], ["H", 0.6667, 0.1667, 0.2545], ["H", 0.8333, 0.5, 0.2545], ["H", 0.0, 0.8333, 0.2545], ["H", 1.0, 0.3333, 0.2545], ["Si", 0.1943, 0.6692, 0.6454], ["O", 0.7763, 0.544, 0.8714], ["Si", 0.6383, 0.6703, 0.9475], ["O", 0.7157, 0.4056, 0.8238], ["Si", 0.9751, 0.5201, 0.7058], ["O", 0.0884, 0.4423, 0.7699], ["O", 0.2276, 0.928, 0.6938], ["Nd", 0.5187, 0.583, 0.6902], ["O", 0.0201, 0.0076, 0.9608], ["O", 0.2714, 0.3481, 0.8238], ["O", 0.4659, 0.1889, 0.695], ["O", 0.48, 0.0738, 0.7553], ["Si", 0.392, 0.8662, 0.8907], ["Si", 0.7409, 0.3933, 0.8575], ["Si", 0.1756, 0.3986, 0.7051], ["Si", 0.2466, 0.3397, 0.8578], ["Si", 0.3958, 0.9346, 0.8305], ["O", 0.0154, 0.7143, 0.8453], ["Si", 0.3886, 0.4899, 0.8092], ["O", 0.1004, 0.5491, 0.8274], ["O", 0.8024, 0.3255, 0.7663], ["O", 0.2483, 0.7847, 0.9091], ["O", 0.7992, 0.0021, 0.8775], ["O", 0.1496, 0.2759, 0.6319], ["O", 0.4654, 0.3762, 0.9151], ["O", 0.8191, 0.3826, 0.7071], ["O", 0.5585, 0.8115, 0.7072], ["O", 0.2508, 0.8178, 0.8177], ["O", 0.8854, 0.8249, 0.8691], ["O", 0.0781, 0.2467, 0.7209], ["O", 0.6634, 0.8227, 0.9589], ["O", 0.6045, 0.2662, 0.8703], ["Si", 0.299, 0.0969, 0.6961], ["O", 0.2665, 0.086, 0.7821], ["Si", 0.7982, 0.8929, 0.8552], ["O", 0.6914, 0.7637, 0.7668], ["O", 0.5175, 0.889, 0.8287], ["O", 0.3274, 0.5175, 0.9187], ["Si", 0.6824, 0.0065, 0.6419], ["O", 0.5976, 0.6475, 0.9143], ["Nd", 0.9935, 0.8225, 0.6678], ["O", 0.0488, 0.5171, 0.6329], ["O", 0.5081, 0.9819, 0.9106], ["Si", 0.721, 0.646, 0.7543], ["O", 0.7299, 0.5441, 0.7782], ["O", 0.1504, 0.8709, 0.7498], ["O", 0.6769, 0.3129, 0.9617], ["O", 0.1891, 0.1213, 0.6757], ["O", 0.3049, 0.642, 0.964], ["O", 0.9161, 0.1675, 0.7679], ["Si", 0.4919, 0.7456, 0.8463], ["Si", 0.1261, 0.8097, 0.9193], ["O", 0.6965, 0.3812, 0.6308], ["Si", 0.0206, 0.7143, 0.7556], ["O", 0.986, 0.7118, 0.9029], ["O", 0.2401, 0.6894, 0.678], ["O", 0.8829, 0.3836, 0.8598], ["Nd", 0.8553, 0.3489, 0.6585], ["Si", 0.3172, 0.5127, 0.952], ["O", 0.4839, 0.5491, 0.9637], ["O", 0.8846, 0.7154, 0.7434], ["O", 0.7929, 0.8307, 0.6867], ["O", 0.8154, 0.018, 0.7251], ["Si", 0.6795, 0.5145, 0.6431], ["Nd", 0.7384, 0.0543, 0.9168], ["O", 0.2653, 0.1318, 0.7283], ["O", 0.3279, 0.1765, 0.6292], ["O", 0.6874, 0.872, 0.6304], ["Si", 0.0934, 0.6866, 0.8192], ["O", 0.8229, 0.657, 0.6316], ["Si", 0.1759, 0.0294, 0.7534], ["O", 0.8199, 0.1784, 0.963], ["Si", 0.8193, 0.3213, 0.9491], ["Nd", 0.3376, 0.8154, 0.7173], ["O", 0.1287, 0.8361, 0.9559], ["Si", 0.0067, 0.3918, 0.8404], ["Si", 0.9664, 0.1196, 0.7396], ["O", 0.3251, 0.6751, 0.6289], ["O", 0.4581, 0.0776, 0.8134], ["Si", 0.9319, 0.3206, 0.7788], ["O", 0.3019, 0.1201, 0.9615], ["O", 0.0478, 0.0033, 0.6312], ["O", 0.5438, 0.0089, 0.6321], ["O", 0.1684, 0.9777, 0.9157], ["O", 0.5419, 0.5148, 0.631], ["O", 0.0269, 0.025, 0.7532], ["O", 0.4174, 0.7499, 0.8757], ["Si", 0.2508, 0.5506, 0.7613], ["O", 0.5246, 0.2951, 0.782], ["O", 0.6101, 0.5389, 0.7314], ["Si", 0.1842, 0.1561, 0.6422], ["O", 0.0538, 0.433, 0.6941], ["O", 0.1064, 0.3558, 0.86], ["O", 0.7164, 0.0293, 0.6758], ["O", 0.8164, 0.1577, 0.63], ["O", 0.2919, 0.4092, 0.6843], ["O", 0.838, 0.9512, 0.8235], ["Si", 0.9128, 0.6965, 0.8713], ["Si", 0.4514, 0.5019, 0.9029], ["O", 0.3694, 0.9528, 0.8643], ["O", 0.9568, 0.4615, 0.961], ["O", 0.1543, 0.7881, 0.6332], ["O", 0.242, 0.2075, 0.872], ["O", 0.9338, 0.2933, 0.813], ["O", 0.3482, 0.4977, 0.777], ["O", 0.7594, 0.6457, 0.9605], ["O", 0.3967, 0.6247, 0.8248], ["O", 0.2669, 0.5238, 0.7277], ["O", 0.0494, 0.616, 0.7335], ["Nd", 0.6187, 0.3115, 0.7319], ["O", 0.8073, 0.2815, 0.9167], ["Si", 0.4297, 0.1236, 0.7824], ["Si", 0.1541, 0.0049, 0.9493], ["Si", 0.7217, 0.9165, 0.6985], ["O", 0.5358, 0.4959, 0.8137], ["O", 0.9644, 0.6061, 0.6798], ["O", 0.638, 0.757, 0.8525], ["Si", 0.6279, 0.4335, 0.8008], ["Nd", 0.4079, 0.1793, 0.8935], ["O", 0.2094, 0.3612, 0.9643], ["Nd", 0.7199, 0.9513, 0.7875], ["O", 0.3939, 0.4795, 0.8706], ["O", 0.0205, 0.6754, 0.7887], ["O", 0.3071, 0.714, 0.7624], ["O", 0.6683, 0.5088, 0.6763]]}, "definitions": "The barrier for holes is the channel's valence edge less the insulator's, and that for electrons is the insulator's conduction edge less the channel's. By our own rule, the glass's valence edge passes over one filled level for every 20 anions, which in oxides usually puts it 0.2 to 0.7 eV under the highest, and with nitrogen can put it further. Its conduction edge passes over up to as many empty levels that are spread over fewer than ten atoms.", "run_times": ["r²SCAN and HSE06 on the channel's crystal in our DFT code (4 atoms): 11 s on 16 vCPUs (Intel Xeon).", "melt, quench and vibrations of the glass with PET-MAD, 6 runs (116 atoms): 2,160 to 2,812 s each on 4 vCPUs (AMD EPYC).", "r²SCAN relaxation of the glass in our DFT code, 6 runs (116 atoms): 204 to 504 s each on 16 vCPUs (AMD EPYC, Intel Xeon).", "levels of the glass in our DFT code, once with HSE06 and twice with dielectric-dependent PBE0, 6 runs (116 atoms): 212 to 333 s each on 16 vCPUs (AMD EPYC).", "melt and quench of the insulator on the channel with PET-MAD, 10 runs (293 atoms): 1,162 to 1,836 s each on 16 vCPUs (AMD EPYC).", "r²SCAN relaxation of the stack in our DFT code, 10 runs (383 atoms): 676 to 1,951 s each on 16 vCPUs (Intel Xeon)."]}